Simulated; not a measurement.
{"formula": "BeAl2SiN4", "space_group": "I-42m", "property": "point defect", "of": {"defect": "C on N's site"}, "method": {"name": "DD-RSH-CAM supercell at one k-point, with the atoms held where r²SCAN left them after a search in PBEsol, and corrected for its size", "program": "VASP 6.6.1, with our DFT code for the band gap and the permittivities, and pydefect 0.10.1 for the correction", "known_error": "Four deep acceptors' levels were 0.4 to 1.2 eV deeper than measured."}, "notes": ["Charges from +3 to −1 were calculated, in a supercell of 96 atoms whose images lie 9.9 Å apart. There, at one mean-value k-point, away from Γ, VASP relaxed 18 defect structures with PBEsol, and then, with r²SCAN, the best at each charge that the defect held. A relaxation stops, often at its first step in the second functional, once it is predicted to gain under 4 meV more in the first or 8 meV in the second, and that gain is counted. One that runs out of steps may have up to 50 meV left. The size correction (after Kumagai and Oba) uses a static permittivity of 8.1 to 8.8 by axis.", "Each charge's spin was chosen at a k-point that splits degenerate levels, and in PBEsol unless another came close there, so a higher one may be the true one. Only the nearest neighbours are listed, so longer bonds may be left out.", "The remaining notes are on the crystal's structure and ground state.", "The gap in r²SCAN is typically 20 to 30% too narrow, by our tests."], "caution": "Some of these results are doubtful; see the notes after them.", "values": {"host_band_gap_eV": 5.66, "stable_charges": [3, 1, 0, -1], "transition_levels": [{"charges": "+3/+1", "above_valence_band_eV": 0.67, "below_conduction_band_eV": 4.99}, {"charges": "+1/0", "above_valence_band_eV": 1.74, "below_conduction_band_eV": 3.92}, {"charges": "0/-1", "above_valence_band_eV": 2.7, "below_conduction_band_eV": 2.96}]}, "structure": {"cell": {"a": 4.22, "c": 8.446}, "sites": [["Be", "2a", 0, 0, 0], ["Al", "4d", 0, 0.5, 0.25], ["Si", "2b", 0, 0, 0.5], ["N", "8i", 0.2435, 0.2435, 0.3831]], "relaxed_in": "r²SCAN", "starting_structure": "a calculated one from the Alexandria database"}, "ground_state": {"method": "r²SCAN", "program": "our DFT code", "energy_above_hull_meV_per_atom": 50, "magnetic_order": "none"}, "notes_on_the_results": {"notes": ["VASP then ran DD-RSH-CAM on five of the defect's structures and on the perfect cell, with the atoms held. Those are the states that were stable in r²SCAN or might become so, and the hybrid hasn't tested any other charge. The valence-band top is the perfect cell's highest level, moved by r²SCAN's step from its k-point to the true top, and the gap of 5.7 eV is DD-RSH-CAM's by our DFT code. DD-RSH-CAM's share of exact exchange falls from 100% at short range to 23% at long range, which is the inverse of the crystal's electronic permittivity, and is half way between at 0.3 Å.", "As the Fermi level rises through the gap, the defect's charge goes from +3 to +1, then 0, then −1. (+3/+1) lies 0.67 eV above the valence-band top and 4.99 eV below the conduction-band bottom. It takes more than one electron at once (negative U), and there the charge +2 lies 0.55 eV higher. (+1/0) lies 1.74 eV above the valence-band top and 3.92 eV below the conduction-band bottom. (0/−1) lies 2.70 eV above the valence-band top and 2.96 eV below the conduction-band bottom.", "Counting from the valence-band top, the study from r²SCAN's energies, in HSE06's gap of 4.7 eV, has (+3/+1) at 0.03 eV; (+1/0) at 1.27 eV; (0/−1) at 2.27 eV. That puts (+3/+1) 4.66 eV, (+1/0) 3.42 eV and (0/−1) 2.42 eV below HSE06's conduction-band bottom.", "At a charge of −1, it has 1 Si at 1.77 Å, 1 Be at 1.78 Å and 2 Al at 1.88 Å, where N had 1 Si at 1.76 Å, 1 Be at 1.82 Å and 2 Al at 1.87 Å. At a charge of 0, with one unpaired electron and 54% of the atoms' spin on one C, it has 1 Be at 1.80 Å, 1 Si at 1.82 Å and 2 Al at 1.96 Å, where N had 1 Si at 1.76 Å, 1 Be at 1.82 Å and 2 Al at 1.87 Å. At a charge of +1, with two unpaired electrons and 58% of the atoms' spin on one C, it has 1 Si at 1.84 Å, 1 Be at 2.01 Å and 2 Al at 2.03 Å, where N had 1 Si at 1.76 Å, 1 Be at 1.82 Å and 2 Al at 1.87 Å. At a charge of +3, it has 1 N at 1.36 Å and 1 Si at 1.84 Å, where N had 1 Si at 1.76 Å, 1 Be at 1.82 Å and 2 Al at 1.87 Å (of which 1 Be is now 2.25 Å away and 2 Al are now 2.09 to 2.44 Å away), and lies 0.6 Å off the site, and one N atom has moved 1.0 Å towards the defect's site.", "At a charge of +3, DD-RSH-CAM leaves a force of 1.3 eV/Å, net of any in the perfect cell, on an atom, so that state might gain up to some tenths of an eV by relaxing.", "In the study in r²SCAN, the last hole at a charge of +3 is bound hardly more deeply, if at all, than one that traps itself in the perfect crystal, which gains 0.34 eV with its self-interaction avoided. So it may belong or pass to the host, and that charge may not be stable."]}, "run_times": {"this_property": ["Our DFT code, r²SCAN DFPT permittivity and Born charges with their ground state (8 atoms, 128 k-points, further k-points of its own for the field's response): 7 s on 4 vCPUs (AMD EPYC 9R45).", "Our DFT code, RPA@r²SCAN dielectric matrix at one q-point with its ground state (8 atoms, 9 k-points, 675 empty bands, 150 eV screening cutoff): 12 s on 4 vCPUs (Intel Xeon).", "Our DFT code, DD-RSH-CAM single point (8 atoms, 75 k-points): 4 s on 16 vCPUs (Intel Xeon 6975P-C).", "Our DFT code, DD-RSH-CAM's screened stand-in single point with band energies (8 atoms, 75 k-points, bands at 1 k-point): 5 s on 16 vCPUs (AMD EPYC).", "Our DFT code, r²SCAN single point (8 atoms, 128 k-points): 5 s on 4 vCPUs (Intel Xeon 6975P-C).", "Our DFT code, HSE06 single point with band energies (8 atoms, 75 k-points, bands at 1 k-point): 6 s on 16 vCPUs (Intel Xeon Platinum 8488C).", "Our DFT code, r²SCAN single point with band energies (8 atoms, 245 k-points, bands at 4 k-points): 7 s on 4 vCPUs (Intel Xeon Platinum 8259CL).", "Our DFT code, r²SCAN DFPT Γ-point phonons, permittivity and Born charges with their ground state (8 atoms, 128 k-points, further k-points of its own for the field's response): 20 s on 4 vCPUs (Intel Xeon Platinum 8124M).", "pydefect, finite-size charge corrections, 25 runs: 2 to 3 s each on 4 vCPUs, summing to 56 s.", "Its runs, timed or not, include those on the perfect crystal, and the semilocal search for the defect's structures."]}}